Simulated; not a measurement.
{"defect": "La in place of Hf", "place": "10.8 Å from the electrode's outer plane at interface 2, in the monoclinic HfO₂", "stack": "monoclinic HfO₂(010) between TiN(001) electrodes with 3.7 more O per nm²", "series": ["La in place of the oxide's cation, in a stack of monoclinic HfO₂(010) between TiN(001) electrodes with 3.7 more O per nm², by its depth", "Impurities in place of the oxide's cation in the middle of the oxide, in a stack of monoclinic HfO₂(010) between TiN(001) electrodes with 3.7 more O per nm², by the element", "La in place of the oxide's cation in the middle of the oxide, for monoclinic HfO₂ between electrodes, by the electrode"], "model": "The clean cell has 296 atoms and an area of 107 Å², with sides of 10.6 and 10.7 Å. It repeats the electrode and the oxide with no vacuum, so it's a shorted capacitor with two interfaces, whose outer planes of metal are 21.8 Å apart. The electrode is 5 atomic planes of rock-salt TiN(001). It's strained by +2.5% and −3.0% in the plane, to fit the oxide, which has r²SCAN's lattice. The oxide has 4 O atoms beyond its formula for each interface. From interface 1 to 2, its planes of 8 cations have 12, 16, 16, 16, 16, 16, 16 and 12 O atoms before, between and after them. The learned potential PET-MAD annealed its faces from 2200 K, with springs that kept the electrode whole and the layers from mixing. r²SCAN took the lowest of 3 such stacks, tried 14 local disturbances on it (none of the last round lowered it by over 0.06 eV), and relaxed its atoms and period. It is one model, and a real interface has many structures. ", "method": "Plane-wave PAW DFT, with waves that fade out about a cutoff of 510 eV and end at 561, a shifted 2×2×1 k-mesh and 0.2 eV of Gaussian smearing, extrapolated to none. The meta-GGA r²SCAN and the screened hybrid HSE06 each relaxed all the atoms, and the meta-GGA LAK is a single point on r²SCAN's structures. Each functional's last run had a search for lower electronic states, and a free spin unless a note says otherwise. A hybrid gives the oxide the widest gap of these, and is the least suited to the metal. The learned potential PET-MAD relaxed 14 starts at this site. r²SCAN relaxed 2 of the resulting forms, and then the lowest with its ions moved as for a higher and a lower charge. HSE06 began from r²SCAN's lowest, from any near rival of another charge, and with those moves if a level lay near the Fermi level. Before r²SCAN's lowest form was chosen, another learned potential relaxed 64 distortions of the best so far, which gave no new form to try. The lattice is the clean stack's. Every formation energy includes r²SCAN's step to a 4×4×1 mesh, which is +0.00 eV. The oxide's band edges are its bulk's in the same functional, lined up by the potential at its inner atoms. The cell is neutral, so any charge on the defect comes from the electrodes, whose Fermi level sets it. Every value is for this cell's 9.4 × 10¹³ defects per cm², with no correction to a lone defect. Inside the oxide that density favours smaller charges, lowers a positive defect's levels and raises a negative one's. No value has vibrations or temperature.", "known_errors": "Against 10 measured barriers for electrons, in stacks with stoichiometric interfaces, HSE06 was 1.34 eV off on average (42% of their size), mostly too low. That failed our check, as it did no better between like cases than predicting no change. Against 8 measured barriers for electrons, in stacks with oxidised interfaces, HSE06 was 0.80 eV off on average (25% of their size), mostly too low. That failed our check, as it did no better between like cases than predicting no change. A defect's shift of the barrier had the measured sign in 9 of 9 cases in HSE06, as a median over sites, though 7 of those medians were under 0.1 eV. No formation energy or size of a shift was checked. Where this model's barriers differ from a real gate's, a defect inside the oxide can take another charge there, and its energy differs by about its charge times that. In r²SCAN, doubling the cell's area (at one k-point) lowered the formation energies of charged defects inside the oxide by 0.07 to 0.21 eV in HfO₂ (four cases, averaging 3.5% of their mean size) and by 0.4 to 0.5 eV in SiO₂ (three, 23%). It moved two in amorphous Al₂O₃ by −0.1 and +0.7 eV, the second of which had rebuilt the small cell's glass, and two at an interface by up to 0.06 eV. A harder search, from other random starts, agreed within 0.02 eV in 22 of 23 sampled cases, and lowered one O vacancy in a glass by 1.4 eV (23%). Both used only PET-MAD. Further starts from another learned potential lowered 5 of 50 cases by over 0.1 eV, by a median of 0.4 eV (19%) and up to 4.8, and the method says whether this case had those. No search annealed, so a lower form can still be missed, above all in a glass.", "conventions": "A formation energy exchanges atoms with double hcp La and hcp Hf. A solid element has its r²SCAN structure and no spin, and a hybrid's energy for a metal is a doubtful zero. Edges and peaks count from the Fermi level, and the near atoms' places from the defect, with z rising through the oxide from interface 1 to 2. The barrier runs from the Fermi level to the oxide's conduction edge, and HSE06's is for its own relaxed stack. The bands' shift fades towards a far electrode because the two are shorted. A peak is one in the density of Kohn–Sham states on the oxide's atoms near the defect, between −5 and +2.8 eV, and isn't a charge transition level. An orbital of both spins that lay wholly on those atoms would count as two states. The defect's charge state counts from the clean site, and is inferred from the count of electrons, the spin and the electrode's gain of Bader electrons, where those agree. Other charge states are given if they were found within 0.7 eV in r²SCAN, or 0.35 in HSE06. The electrode's gain is a tenth to four fifths of the charge, since the oxide's polarisation offsets part of it, and its outer layer can take part.", "the_site_in_the_clean_stack_in_r²SCAN": [{"atom": "Hf205", "bonds_angstrom": ["O 2.03", "O 2.06", "O 2.13", "O 2.13", "O 2.16", "O 2.24", "O 2.26"], "bader_charge": 2.73}], "formation_energy_eV": {"HSE06": 1.48, "LAK": 2.0, "r²SCAN": 1.72}, "inferred_charge_state": {"HSE06": "−1", "LAK": "−1", "r²SCAN": "−1"}, "electron_barrier_of_the_clean_interface_eV": {"HSE06": 1.87, "LAK": 1.81, "r²SCAN": 1.71}, "agreement_of_the_functionals": {"formation_energy": "the same sign in all, with a spread of 0.52 eV, or 30% of its mean size"}, "relaxed_structure": {"HSE06": {"bonds_angstrom": {"La297": {"O197": 2.24, "O221": 2.24, "O193": 2.31, "O209": 2.38, "O219": 2.42, "O215": 2.44, "O189": 2.45}}, "largest_move_of_a_host_atom_angstrom": {"within 5 Å": 0.29, "beyond": 0.09}, "near_atoms_angstrom": {"La297": [0.0, 0.0, 0.0], "O197": [-0.25, -1.84, -1.25], "O221": [0.93, -1.04, 1.76], "O193": [1.33, 1.07, -1.56], "O209": [-1.92, -1.13, 0.81], "O219": [-1.4, 1.5, 1.29], "O215": [1.48, 1.52, 1.21], "O189": [-1.51, 1.05, -1.61], "Hf201": [-1.87, -2.78, -0.39], "O185": [2.48, -1.63, -1.79], "Hf225": [2.6, 0.04, 2.29], "Hf183": [-0.01, 2.37, -2.56], "Hf231": [-0.01, 2.29, 2.66], "Hf226": [-2.72, 0.03, 2.23], "Hf204": [-2.67, 2.32, -0.36], "Hf203": [2.66, 2.34, -0.36], "O200": [-0.94, 3.39, -1.05]}}, "r²SCAN": {"bonds_angstrom": {"La297": {"O221": 2.24, "O197": 2.24, "O193": 2.31, "O209": 2.38, "O219": 2.43, "O189": 2.45, "O215": 2.45}}, "largest_move_of_a_host_atom_angstrom": {"within 5 Å": 0.32, "beyond": 0.11}}}, "electrons": {"HSE06": {"oxide_edges_nearest_the_defect_in_the_clean_stack_eV": {"valence": -3.81, "conduction": 1.87}, "those_edges_as_the_layer_of_defects_shifts_them_eV": {"valence": -3.46, "conduction": 2.22}, "peaks_that_it_adds_in_that_gap": "none found", "bader_electrons_gained_by_the_electrode": -0.41, "bader_charges": {"La297": 2.18, "O197": -1.35, "O221": -1.34, "O193": -1.4, "O209": -1.35, "O219": -1.4, "O215": -1.4}, "their_changes_from_the_clean_stack": {"O197": 0.01, "O221": 0.02, "O193": 0.01, "O209": 0.02, "O219": 0.01, "O215": 0.01}, "spin_on_the_near_atoms_muB": 0.0, "shift_of_the_oxide's_bands_eV_by_distance_from_that_interface": {"4 Å": 0.16, "7 Å": 0.29, "11 Å": 0.34, "15 Å": 0.24, "18 Å": 0.11}}, "LAK": {"oxide_edges_nearest_the_defect_in_the_clean_stack_eV": {"valence": -2.99, "conduction": 1.81}, "those_edges_as_the_layer_of_defects_shifts_them_eV": {"valence": -2.69, "conduction": 2.12}, "peaks_that_it_adds_in_that_gap": "none found", "bader_electrons_gained_by_the_electrode": -0.43, "bader_charges": {"La297": 2.17, "O221": -1.34, "O197": -1.35, "O193": -1.4, "O209": -1.35, "O219": -1.4, "O189": -1.4}, "their_changes_from_the_clean_stack": {"O221": 0.02, "O197": 0.02, "O193": 0.02, "O209": 0.02, "O219": 0.01, "O189": 0.02}, "spin_on_the_near_atoms_muB": 0.0, "shift_of_the_oxide's_bands_eV_by_distance_from_that_interface": {"4 Å": 0.12, "7 Å": 0.26, "11 Å": 0.3, "15 Å": 0.2, "18 Å": 0.08}}, "r²SCAN": {"oxide_edges_nearest_the_defect_in_the_clean_stack_eV": {"valence": -2.87, "conduction": 1.71}, "those_edges_as_the_layer_of_defects_shifts_them_eV": {"valence": -2.58, "conduction": 2.0}, "peaks_that_it_adds_in_that_gap": "none found", "bader_electrons_gained_by_the_electrode": -0.41, "bader_charges": {"La297": 2.14, "O221": -1.32, "O197": -1.33, "O193": -1.37, "O209": -1.32, "O219": -1.38, "O189": -1.37}, "their_changes_from_the_clean_stack": {"O221": 0.02, "O197": 0.01, "O193": 0.02, "O209": 0.02, "O219": 0.01, "O189": 0.02}, "spin_on_the_near_atoms_muB": 0.0, "shift_of_the_oxide's_bands_eV_by_distance_from_that_interface": {"4 Å": 0.11, "7 Å": 0.25, "11 Å": 0.29, "15 Å": 0.19, "18 Å": 0.07}}}, "run_times": ["search of the defect's forms with the learned potential PET-MAD (296 atoms): 318 s on 16 vCPUs (AMD EPYC).", "relaxation with r²SCAN (296 atoms): 136 s on 16 vCPUs (AMD EPYC).", "single point with r²SCAN, 4 runs (296 atoms): 256 to 937 s each on 32 vCPUs (AMD EPYC).", "relaxation with r²SCAN, 2 runs (296 atoms): 30 to 33 s each on one H200.", "relaxation with r²SCAN, 2 runs (296 atoms): 389 to 547 s each on 32 vCPUs (AMD EPYC).", "relaxations with a learned potential, and not DFT (296 atoms): 11 s on one shared H100.", "single point with HSE06, 2 runs (296 atoms): 221 to 252 s each on one H100.", "relaxation with HSE06 (296 atoms): 43 s on one H100.", "single point with HSE06 (296 atoms): 195 s on one H200.", "relaxation with HSE06 (296 atoms): 54 s on one H200.", "single point with LAK, 2 runs (296 atoms): 731 to 905 s each on 32 vCPUs (AMD EPYC)."]}